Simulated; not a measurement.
{"material": "amorphous SiO₂/largely crystalline HfO₂ with an oxide layer of 50% Ge and 50% Ra", "family": "dipole layers between amorphous silica and largely crystalline hafnia", "design": {"dopant": "Ra", "codopant": "Ge", "share": 50}, "added_cations_1e14_per_cm2": {"Ge": 3.63, "Ra": 3.63}, "method": "Learned potentials made this structure. NEP89 quenched the two films, and PET-MAD relaxed them, and then, with every mass set to 25 u, melted the middle of the stack at 5000 K, held it at 3200 K for 4.5 ps, cooled it to 1400 K in 9 ps and then to 100 K, and relaxed it. r²SCAN at 500 eV (PAW, Γ point, dipole correction) then relaxed it for up to 12 steps, towards 0.12 eV/Å. Atoms tagged 0 stayed where the potentials put them, and those tagged 2 moved as one body. The undoped stacks' and crystalline oxides' values were calculated beforehand in the DFT code, with the same PAW files. A threshold shift is the vacuum step of a blank, which is the same stack with a layer of HfO₂, less this stack's.", "check_against_measurements": "This method missed its check: for six elements, differences between mean shifts were 0.32 V off, where 0.25 was allowed and predicting no change gives 0.44. That supports a large change's direction, and not its size. The other quantities are unchecked. No measured shift was compared for Ge. No measured shift was compared for Ra.", "limits": "There is no silicon channel, gate metal or fixed charge, and the layer was put at the interface by hand. The potentials have no explicit long-range electrostatics. PET-MAD's energies favour large dipoles more than r²SCAN's do, so it probably exaggerates differences between layers. The slab's free faces can set its gap. The melt's height is fixed by an assumed volume for each oxide, which the added thickness mostly repeats.", "note": "This is one small glass. Its step scatters from glass to glass by 0.6 to 1.2 V, depending on the layer, so only the mean of many is a prediction. A state's shares are as the DFT code divides it among the atoms, and another division would give other shares.", "zero_of_the_shifts": "The blank only adds HfO₂ to HfO₂, which should shift nothing, yet its vacuum step lies 0.26 ± 0.05 V from that of the stack with no layer, for an unknown cause. So the zero of these shifts is unsure by about that much, and those from the blank were mostly more negative than the measured ones.", "threshold_shift_of_all_cells_V": {"mean": -0.895, "standard_error": 0.082, "cells": 118, "mean_from_the_stack_with_no_layer": -0.644}, "r2SCAN": {"vacuum_step_hafnia_less_silica_eV": -1.103, "slab_gap_eV": 4.236, "highest_filled_state_shares": {"O": 0.93, "Si": 0.01, "Hf": 0.03, "Ra": 0.03, "Ge": 0.0}, "lowest_empty_state_shares": {"O": 0.63, "Si": 0.07, "Hf": 0.12, "Ra": 0.04, "Ge": 0.14}, "threshold_shift_V": -0.577, "largest_force_left_eV_per_angstrom": 0.078, "dopants": {"Ge": {"effective_coordination_number": 3.98, "oxygen_bond_angstrom": 1.748, "share_of_its_oxygens_on_Si": 0.73, "share_of_its_oxygens_on_Hf": 0.13}, "Ra": {"effective_coordination_number": 6.64, "oxygen_bond_angstrom": 2.812, "share_of_its_oxygens_on_Si": 0.29, "share_of_its_oxygens_on_Hf": 0.83}}, "Si_O_Si_bridges": 40, "oxygens_on_one_Si": 16, "O_O_bonds": 0}, "structure_from_the_learned_potentials": {"cell_angstrom": [10.5, 10.5, 30.0], "elements": "O O Si O O Si O Si Si O O O Si O O O O O O O O O O Si O O O O O Si Si O Si Si O O O O Si O O O O Si Si O Si Si Si O O Si Si O Si O O O Si O O O Si O Si O O Si O O O Si O O Hf O O O Hf O Hf O O O O O O Hf O O Hf O O O O O Hf O Hf O Hf O Hf O Hf Hf O Hf Hf Hf O Hf O O Hf O O Hf O Hf O Hf O O O O O O O O Hf Hf O Hf O O O O Hf O Hf O O O O O O O Ra Ra Ge O O O Ge Ra O O O O Ge O Ge Ra", "tags": "10111001000001111011110001100110010111100010001010000010110100100001101012122121121112211211112112221122221222212121212211221221111211122221121211111111111111111111", "positions_angstrom": [[6.513, 6.551, 11.018], [4.267, 9.809, 8.96], [4.988, 8.649, 16.901], [9.959, 0.549, 15.308], [1.484, 2.967, 11.985], [1.011, 0.326, 6.913], [6.202, 9.382, 7.039], [7.905, 0.985, 12.846], [4.406, 6.244, 7.381], [1.91, 1.123, 5.811], [3.037, 5.492, 7.772], [6.726, 3.792, 5.352], [10.164, 8.204, 6.8], [1.149, 6.861, 10.262], [0.92, 3.117, 15.054], [7.216, 10.228, 13.613], [7.164, 1.399, 11.443], [7.624, 4.59, 7.77], [2.164, 9.327, 10.576], [4.305, 5.632, 12.828], [1.439, 8.161, 15.412], [2.774, 1.321, 10.19], [8.337, 10.475, 8.03], [10.288, 6.881, 9.341], [7.386, 8.302, 9.078], [1.961, 3.828, 9.541], [7.669, 8.81, 11.584], [5.408, 3.419, 7.633], [9.9, 5.67, 8.335], [0.983, 7.866, 13.856], [4.425, 4.013, 12.715], [10.489, 1.35, 7.618], [3.357, 1.663, 6.338], [2.236, 7.78, 11.05], [8.288, 2.269, 6.698], [8.376, 3.642, 11.68], [3.75, 7.274, 10.728], [3.494, 3.33, 13.892], [7.65, 7.619, 10.494], [9.252, 4.658, 5.848], [2.946, 2.609, 7.619], [0.332, 9.541, 6.187], [3.77, 9.646, 16.437], [2.288, 4.052, 7.947], [7.985, 3.82, 6.38], [8.599, 2.178, 9.334], [7.683, 2.676, 10.549], [4.647, 9.438, 7.419], [2.795, 10.35, 9.485], [0.233, 6.815, 6.165], [1.908, 10.267, 8.137], [6.268, 4.406, 8.623], [8.918, 1.454, 7.936], [4.84, 5.424, 6.015], [7.034, 8.701, 13.07], [10.433, 8.205, 8.414], [2.094, 7.715, 12.689], [6.481, 3.617, 9.997], [7.622, 9.087, 7.693], [9.086, 6.894, 10.435], [4.16, 0.255, 6.566], [5.475, 5.844, 8.59], [7.603, 3.682, 13.107], [4.175, 7.852, 7.172], [10.364, 5.351, 6.803], [8.543, 8.26, 6.64], [1.026, 4.237, 6.946], [2.516, 2.849, 10.71], [3.944, 3.426, 11.288], [4.233, 2.712, 5.422], [6.24, 8.703, 15.973], [5.255, 3.833, 6.037], [0.546, 4.242, 20.927], [6.722, 0.695, 24.588], [6.834, 2.448, 20.576], [6.725, 4.194, 24.598], [1.47, 0.692, 24.589], [2.682, 8.645, 18.64], [2.766, 9.435, 24.22], [2.983, 7.759, 20.911], [7.098, 5.748, 20.512], [9.492, 2.442, 22.829], [5.525, 0.737, 20.907], [0.183, 2.296, 19.019], [6.119, 2.893, 18.78], [9.163, 7.694, 24.641], [6.77, 5.941, 22.636], [4.526, 4.274, 19.098], [3.082, 3.12, 19.748], [6.766, 9.444, 22.631], [1.556, 6.121, 20.534], [0.273, 0.516, 21.007], [0.694, 5.705, 18.753], [5.88, 7.719, 20.881], [6.771, 2.451, 22.634], [10.47, 9.045, 13.446], [9.766, 4.403, 19.12], [1.518, 5.938, 22.636], [2.768, 2.438, 24.222], [6.722, 7.696, 24.59], [6.673, 9.618, 20.45], [8.224, 3.933, 20.543], [8.018, 9.441, 24.215], [4.238, 9.437, 22.829], [0.104, 0.692, 23.115], [8.019, 2.44, 24.219], [3.2, 5.789, 19.348], [8.019, 5.941, 24.221], [2.767, 5.936, 24.224], [0.104, 7.691, 23.115], [3.912, 7.688, 24.646], [1.826, 9.448, 17.014], [3.916, 4.187, 24.648], [9.016, 6.415, 16.114], [5.352, 7.689, 23.119], [0.366, 7.686, 20.963], [4.241, 5.939, 22.836], [10.423, 2.01, 16.714], [1.47, 7.688, 24.591], [0.107, 4.192, 23.119], [0.424, 9.563, 18.626], [1.678, 9.313, 20.41], [9.163, 0.689, 24.64], [9.49, 9.442, 22.823], [8.92, 1.004, 17.6], [3.911, 0.683, 24.642], [1.521, 2.448, 22.635], [1.644, 0.914, 16.972], [5.63, 4.228, 21.009], [2.659, 0.548, 20.14], [4.311, 7.496, 19.367], [5.358, 4.191, 23.123], [5.433, 9.155, 18.561], [1.561, 2.195, 20.525], [8.166, 4.871, 14.018], [4.243, 2.441, 22.835], [1.517, 9.439, 22.632], [9.166, 4.19, 24.642], [5.352, 0.689, 23.116], [8.022, 0.854, 20.632], [9.494, 0.342, 19.367], [1.474, 4.191, 24.597], [0.131, 6.461, 13.784], [9.491, 5.941, 22.832], [7.916, 7.638, 13.908], [9.513, 3.763, 17.223], [9.481, 0.813, 12.498], [5.994, 3.762, 12.997], [8.553, 8.914, 16.669], [4.172, 1.256, 17.944], [0.092, 0.258, 13.723], [7.823, 2.263, 13.878], [8.235, 9.217, 19.34], [8.446, 5.958, 19.1], [1.866, 2.61, 13.681], [2.214, 5.443, 16.44], [4.352, 7.197, 17.226], [5.478, 8.218, 12.96], [5.785, 5.935, 19.025], [4.239, 4.013, 17.193], [5.009, 6.92, 11.865], [1.745, 0.835, 13.613], [9.004, 6.36, 14.421], [6.983, 4.777, 16.692]]}, "structure_after_r2SCAN": {"cell_angstrom": [10.5, 10.5, 30.0], "elements": "O O Si O O Si O Si Si O O O Si O O O O O O O O O O Si O O O O O Si Si O Si Si O O O O Si O O O O Si Si O Si Si Si O O Si Si O Si O O O Si O O O Si O Si O O Si O O O Si O O Hf O O O Hf O Hf O O O O O O Hf O O Hf O O O O O Hf O Hf O Hf O Hf O Hf Hf O Hf Hf Hf O Hf O O Hf O O Hf O Hf O Hf O O O O O O O O Hf Hf O Hf O O O O Hf O Hf O O O O O O O Ra Ra Ge O O O Ge Ra O O O O Ge O Ge Ra", "tags": "10111001000001111011110001100110010111100010001010000010110100100001101012122121121112211211112112221122221222212121212211221221111211122221121211111111111111111111", "positions_angstrom": [[6.554, 6.522, 10.989], [4.267, 9.809, 8.96], [5.077, 8.465, 16.702], [10.073, 0.398, 15.198], [1.474, 2.974, 11.944], [1.011, 0.326, 6.913], [6.202, 9.382, 7.039], [7.933, 0.952, 12.834], [4.406, 6.244, 7.381], [1.91, 1.123, 5.811], [3.037, 5.492, 7.772], [6.726, 3.792, 5.352], [10.164, 8.204, 6.8], [1.185, 6.827, 10.202], [0.964, 3.008, 14.985], [7.23, 10.216, 13.618], [7.172, 1.379, 11.437], [7.624, 4.59, 7.77], [2.188, 9.279, 10.552], [4.361, 5.581, 12.766], [1.482, 8.057, 15.276], [2.75, 1.305, 10.174], [8.337, 10.475, 8.03], [10.288, 6.881, 9.341], [7.386, 8.302, 9.078], [1.937, 3.82, 9.52], [7.611, 8.831, 11.572], [5.408, 3.419, 7.633], [9.9, 5.67, 8.335], [1.043, 7.773, 13.727], [4.448, 3.963, 12.648], [10.489, 1.35, 7.618], [3.357, 1.663, 6.338], [2.298, 7.722, 10.986], [8.288, 2.269, 6.698], [8.392, 3.627, 11.638], [3.817, 7.24, 10.649], [3.508, 3.287, 13.807], [7.658, 7.635, 10.504], [9.252, 4.658, 5.848], [2.946, 2.609, 7.619], [0.332, 9.541, 6.187], [3.867, 9.49, 16.285], [2.288, 4.052, 7.947], [7.985, 3.82, 6.38], [8.599, 2.178, 9.334], [7.673, 2.655, 10.544], [4.647, 9.438, 7.419], [2.793, 10.336, 9.488], [0.233, 6.815, 6.165], [1.908, 10.267, 8.137], [6.268, 4.406, 8.623], [8.918, 1.454, 7.936], [4.84, 5.424, 6.015], [7.047, 8.677, 13.102], [10.433, 8.205, 8.414], [2.21, 7.604, 12.616], [6.472, 3.595, 9.981], [7.622, 9.087, 7.693], [9.108, 6.933, 10.442], [4.16, 0.255, 6.566], [5.475, 5.844, 8.59], [7.612, 3.654, 13.06], [4.175, 7.852, 7.172], [10.364, 5.351, 6.803], [8.543, 8.26, 6.64], [1.026, 4.237, 6.946], [2.501, 2.838, 10.682], [3.943, 3.408, 11.213], [4.233, 2.712, 5.422], [6.278, 8.48, 15.703], [5.255, 3.833, 6.037], [0.677, 4.062, 20.812], [6.877, 0.508, 24.456], [6.943, 2.288, 20.428], [6.88, 4.007, 24.466], [1.626, 0.505, 24.456], [2.841, 8.546, 18.51], [2.921, 9.248, 24.087], [3.122, 7.588, 20.762], [7.189, 5.562, 20.372], [9.647, 2.255, 22.697], [5.657, 0.558, 20.757], [0.332, 2.123, 18.886], [6.265, 2.764, 18.634], [9.318, 7.507, 24.508], [6.925, 5.754, 22.504], [4.61, 4.096, 18.917], [3.232, 2.95, 19.699], [6.922, 9.257, 22.499], [1.689, 5.937, 20.398], [0.4, 0.333, 20.885], [0.78, 5.554, 18.66], [6.003, 7.542, 20.747], [6.926, 2.264, 22.502], [10.589, 8.968, 13.225], [9.87, 4.231, 19.014], [1.674, 5.752, 22.504], [2.924, 2.251, 24.09], [6.878, 7.508, 24.458], [6.809, 9.434, 20.302], [8.349, 3.745, 20.438], [8.173, 9.254, 24.083], [4.394, 9.25, 22.697], [0.26, 0.505, 22.983], [8.174, 2.253, 24.087], [3.307, 5.63, 19.196], [8.174, 5.754, 24.089], [2.922, 5.749, 24.092], [0.259, 7.504, 22.983], [4.067, 7.501, 24.514], [1.94, 9.324, 16.88], [4.072, 4.0, 24.516], [9.196, 6.323, 15.997], [5.508, 7.502, 22.986], [0.509, 7.507, 20.842], [4.396, 5.752, 22.704], [10.533, 1.854, 16.633], [1.625, 7.501, 24.459], [0.262, 4.005, 22.987], [0.552, 9.379, 18.494], [1.82, 9.14, 20.266], [9.318, 0.502, 24.508], [9.645, 9.256, 22.691], [9.032, 0.845, 17.505], [4.066, 0.496, 24.51], [1.676, 2.261, 22.503], [1.77, 0.774, 16.868], [5.746, 4.046, 20.883], [2.788, 0.373, 20.059], [4.434, 7.328, 19.199], [5.513, 4.004, 22.99], [5.612, 8.957, 18.352], [1.698, 2.021, 20.4], [8.102, 4.898, 13.927], [4.398, 2.254, 22.703], [1.672, 9.252, 22.5], [9.322, 4.003, 24.51], [5.508, 0.502, 22.984], [8.137, 0.696, 20.465], [9.632, 0.16, 19.248], [1.629, 4.004, 24.465], [0.185, 6.377, 13.612], [9.646, 5.754, 22.7], [8.064, 7.643, 13.81], [9.644, 3.612, 17.124], [9.494, 0.756, 12.439], [6.004, 3.657, 12.917], [8.601, 8.828, 16.54], [4.354, 1.037, 17.882], [0.164, 0.162, 13.594], [7.884, 2.251, 13.845], [8.387, 9.025, 19.255], [8.531, 5.746, 18.968], [1.899, 2.54, 13.609], [2.179, 5.317, 16.342], [4.435, 7.027, 17.072], [5.502, 8.153, 12.959], [5.878, 5.756, 18.895], [4.262, 3.822, 17.058], [5.046, 6.89, 11.832], [1.806, 0.774, 13.458], [9.083, 6.305, 14.317], [7.088, 4.705, 16.614]]}, "run_times": ["melt and quench of 2 cells with the learned potential PET-MAD, 64 runs (164 atoms): 2,034 to 4,594 s each on 4 vCPUs (AMD EPYC, Intel Xeon).", "r²SCAN relaxation, 128 runs (164 atoms): 271 to 3,019 s each on 16 vCPUs (AMD EPYC, Intel Xeon).", "HSE06 single point, 4 runs (164 atoms): 438 to 837 s each on 16 vCPUs (AMD EPYC, Intel Xeon)."]}